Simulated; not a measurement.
{"formula": "Ni5Zn6", "space_group": "Immm", "property": "relaxed structure and formation energy", "method": {"name": "r²SCAN", "program": "dft", "known_error": "On alloys and other crystals with few anions or none in our tests, it missed measured formation enthalpies by 0.05 eV per atom and volumes by 1.5% on average. Its competing phases and elements may have used any of our builds. Put on one zero, their energies agreed within 0.13 meV per atom in nine of ten, but about one magnetic run in fifty ended in another state."}, "notes": ["A learned potential took the relaxation's first steps, and DFT finished it. No distortion of lower symmetry was looked for, except any that an order of spins or orbitals brings, so the crystal may be unstable against one.", "The hull is built from a list of measured and predicted phases of these elements, in the same method. Most of those were relaxed by a learned potential and then loosely by DFT, which in a few left the potential's cell as it was.", "In our tests the cohesive energies of 22 transition metals missed by 0.4 eV per atom on average, and a compound carries its elements' errors in proportion.", "The states at the Fermi level are averaged over about 0.1 eV.", "A label such as Ni1 counts that element's sites, in the structure's order.", "The formation energy is relative to ferromagnetic fcc Ni and hcp Zn.", "Our list of phases has no other structure of this formula, so none was compared."], "structure": {"cell": {"a": 4.024, "b": 5.58, "c": 12.017}, "sites": [["Ni", "2a", 0, 0, 0], ["Ni", "4i", 0, 0, 0.3235], ["Ni", "4j", 0.5, 0, 0.1614], ["Zn", "4h", 0, 0.2302, 0.5], ["Zn", "8l", 0, 0.2619, 0.1602]], "relaxed_in": "r²SCAN", "before_relaxation": {"source": "a calculated one from the Alexandria database", "space_group": "Immm", "cell": {"a": 4.059, "b": 5.719, "c": 12.171}, "sites": [["Ni", "2a", 0, 0, 0], ["Ni", "4i", 0, 0, 0.3229], ["Ni", "4j", 0.5, 0, 0.1604], ["Zn", "4h", 0, 0.228, 0.5], ["Zn", "8l", 0, 0.2628, 0.1602]]}}, "values": {"formation_energy_eV_per_atom": -0.209, "energy_above_hull_meV_per_atom": 36, "cohesive_energy_eV_per_atom": 3.13, "band_gap_eV": 0.0, "states_at_fermi_level_per_eV_per_atom": 0.46, "unenhanced_sommerfeld_coefficient_mJ_per_K2_per_mol_of_atoms": 1.08, "density_g_per_cm3": 8.44, "volume_Å3_per_atom": 12.27, "magnetic_order": "none", "dimensions_of_bonding": 3, "is_polar": false, "nearest_neighbours_Å": {"Ni–Zn": 2.42}, "neighbours": {"Ni1": "8 Zn (4 at 2.42 and 4 at 2.51 Å) and 4 Ni at 2.79 Å [distorted cuboctahedron]", "Ni2": "8 Zn (4 at 2.42, 2 at 2.45 and 2 at 2.48 Å) and 4 Ni at 2.80 Å [distorted anticuboctahedron]", "Ni3": "8 Zn (2 at 2.46, 4 at 2.49 and 2 at 2.52 Å) and 6 Ni (2 at 2.79 and 4 at 2.80 Å)", "Zn1": "6 Ni (2 at 2.46, 2 at 2.48 and 2 at 2.51 Å) and 5 Zn (1 at 2.57 and 4 at 2.79 Å)", "Zn2": "7 Ni at 2.42 to 2.52 Å and 3 Zn (1 at 2.66 and 2 at 2.79 Å)"}, "lowest_mixture_of_other_formulas": [{"formula": "NiZn", "space_group": "P4/mmm", "share_of_atoms": 0.831, "formation_energy_eV_per_atom": -0.254, "structure_is_from": "the Materials Project"}, {"formula": "Ni16Zn53", "space_group": "Cmce", "share_of_atoms": 0.17, "formation_energy_eV_per_atom": -0.201, "structure_is_from": "the Materials Project"}], "energy_above_that_mixture_meV_per_atom": 36}, "notes_on_the_results": {"notes": ["The relaxed crystal is itself among the listed phases, one from Alexandria.", "No lower state came from starting with parallel or opposed spins."]}, "run_times": {"relaxation_and_ground_state": ["The learned potential PET-OMat, first guess at the structure, which DFT may not use (11 atoms): 7 s on 4 vCPUs (AMD EPYC).", "r²SCAN single point, 11 runs (11 atoms): from 18 s (240 k-points, light settings) to 45 s (240 k-points, spin-polarised, light settings) on 4 vCPUs (Intel Xeon), summing to 5.9 min.", "r²SCAN relaxation, 2 runs (11 atoms): 8 s (648 k-points, 4 steps) and 11 s (243 k-points, 6 steps) on 16 vCPUs.", "r²SCAN single point with band energies (11 atoms, 320 k-points, bands at 249 k-points): 17 s on 16 vCPUs (Intel Xeon).", "Together these used 34 vCPU-minutes."]}}